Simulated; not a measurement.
{"title": "Ligand's decomposition on a metal, on bare Cu(111): first NMe₂ is adsorbed alone; and in this step it breaks at its N–C bond", "sort": "ligand's decomposition on a metal", "process": "Steps of this sort occur in chemical vapour and atomic layer deposition. These molecules and this surface are one of many combinations that were calculated for comparison, and need not be a working process.", "equation": "NMe₂* → NMe* + CH₃*", "notation": "A star marks what is bound to the surface.", "surface": "bare Cu(111), carrying the product of HNMe₂ → NMe₂* + H", "molecules": ["HNMe₂, dimethylamine"], "series": [{"series": "on several surfaces: first NMe₂ is adsorbed alone; and in this step it breaks at its N–C bond", "what_changes": "the surface", "here": "bare Cu(111)"}], "method": {"slab": "The slab was cut from the bulk crystal, with 4 atomic layers. The lowest 2 are held at the bulk's places. The cell has r²SCAN+rVV10's own lattice constants. For this record DFT relaxed all but the 32 held atoms of the slab's 73 (Cu₆₄C₂H₆N), in a periodic cell of 10.07 by 10.07 Å at 120° (0.88 nm²) that is 22.5 Å high.", "dft": "Plane-wave PAW DFT in our DFT code, with a cutoff of 510 eV (around which the plane waves fade out), a 4×4 mesh of k-points shifted from Γ by 0.5 and 0.5 of a step, Gaussian smearing of 0.2 eV and a dipole correction. Structures were converged on r²SCAN+rVV10's own forces, to 0.03 eV/Å unless a doubt says otherwise, by our optimiser, in which a learned potential only chooses the next point. Each energy is then a single point with a search for lower electronic states, magnetic ones included. The values in rev-vdW-DF2 and RPBE are such single points on r²SCAN+rVV10's structures, and not those methods' own minima or saddles. RPBE has no dispersion term, so can put a state that dispersion binds, as it does a large adsorbed molecule, far too high.", "search": "Paths were searched with the potential PET-MAD (PET-MAD-S 1.6, learned from r²SCAN without spin), with D3(BJ) added. From 6 choices of reacting atoms it relaxed 209 poses with the bonds half made, tried to climb from 21 of them to saddles, and drove the bonds from 20 other starts, and found 19 paths, repeats included. The choices were of these sorts: with the ligand's C brought to a Cu atom bonded to nine Cu; with the ligand's C brought to a Cu atom bonded to nine Cu and one N. A second learned potential made 144 further searches for saddles. 5 of the lowest paths were then tried in DFT. The record gives one that runs downhill from the gas if there is one, and otherwise the lowest, preferring those without side reactions. Each saddle has a negative curvature in DFT, and was followed down on both sides. A lower path, or another reaction altogether, may exist.", "zero_point_terms": "They are harmonic, from the vibrations of 12 atoms at and around the reacting bonds, with all the others held. Each is for r²SCAN+rVV10's own states, and needn't suit a method whose value is between others.", "warnings": "The optimiser's points go through the program's interface for dynamics, which can warn of a trajectory's energy whenever the search jumps to an unrelated structure. A real change of electronic state at a given structure shows against its single point, and is then listed as a doubt."}, "known_errors": ["This sort of step hasn't been checked against measurements. Where 17 of our saddles' energies from the gas were set against experiments, mostly for small molecules on silicon and metals, r²SCAN+rVV10 was off by 0.38 eV on average (70% of their mean size), and too low in 16. On the same structures the error was 0.30 eV (55%) in rev-vdW-DF2, 0.28 eV (51%) in RPBE.", "In 97 random steps of this kind, searched with one potential, a second search with twice the tries found a path more than 0.1 eV lower, or one with no barrier, in 16, where barriers averaged 0.9 eV. Three slower ones hadn't ended, and neither search can find a mechanism that wasn't among its routes.", "On our structures, mostly of non-metals, VASP's single points repeated 133 of r²SCAN+rVV10's barriers to 0.008 eV on average (1% of their mean size), and 159 reaction energies to 0.012 eV (1%). A finer k-mesh moved such values by under 0.01 eV on average (under 1%), and by 0.17 eV at most.", "Energies are electronic ones, extrapolated to no smearing, with no zero-point, thermal or entropy terms and no spin–orbit coupling. They hold for this slab and coverage, and the slab's size wasn't varied for this case."], "reacting_bonds": {"site_and_mechanism": "with the ligand's C brought to a Cu atom bonded to nine Cu", "bonds_to_break": ["N66–C67"], "pairs_that_the_search_drew_together": ["C67–Cu57"], "bonds_free_to_break_or_stay": ["N66–Cu60", "N66–Cu61"]}, "outcome": "One saddle was found on the path.", "values": [{"quantity": "barrier", "definition": "The energy of the saddle less that of the surface before the step.", "eV": {"r²SCAN+rVV10": 1.75, "rev-vdW-DF2": 1.74, "RPBE": 1.79}, "agreement": "The slab's 2 methods with dispersion span 0.01 eV, or 1% of r²SCAN+rVV10's value.", "zero_point_term_to_add_eV": {"r²SCAN+rVV10": -0.08}}, {"quantity": "reverse barrier", "definition": "The energy of the saddle less that of the path's end.", "eV": {"r²SCAN+rVV10": 1.48, "rev-vdW-DF2": 1.28, "RPBE": 1.29}, "agreement": "The slab's 2 methods with dispersion span 0.20 eV, or 14% of r²SCAN+rVV10's value.", "zero_point_term_to_add_eV": {"r²SCAN+rVV10": 0.04}}, {"quantity": "reaction energy", "definition": "The energy of the path's end less that of the surface before the step. It's negative where the step releases energy. The product is the minimum in which this path ends, and may not be the lowest.", "eV": {"r²SCAN+rVV10": 0.28, "rev-vdW-DF2": 0.46, "RPBE": 0.5}, "agreement": "The slab's 2 methods with dispersion agree on the sign, and span 0.18 eV, or 64% of r²SCAN+rVV10's value. RPBE, without dispersion, has the same sign as r²SCAN+rVV10.", "zero_point_term_to_add_eV": {"r²SCAN+rVV10": -0.12}}, {"quantity": "reaction energy to the lowest product found", "definition": "The same equation's energy, to the lowest product of a separate search over sites and conformers, which a learned potential proposed and DFT relaxed. No path to that product was calculated. This case's series take this value. Its route or site, before it relaxed: with the ligand's C brought to a Cu atom bonded to nine Cu. In it C65 is bonded to H70, H68, H69, Cu64, Cu52 and Cu49; N66 is bonded to C67, Cu60, Cu61 and Cu57.", "eV": {"r²SCAN+rVV10": 0.22, "rev-vdW-DF2": 0.42, "RPBE": 0.51}, "agreement": "The slab's 2 methods with dispersion agree on the sign, and span 0.20 eV, or 91% of r²SCAN+rVV10's value. RPBE, without dispersion, has the same sign as r²SCAN+rVV10."}], "rate_constants": {"about": "log₁₀ of rates in s⁻¹ over one saddle at one site, by harmonic transition-state theory. Each takes its method's energies, and r²SCAN+rVV10's quantum vibrations of the atoms that the zero-point terms cover, with those under 50 cm⁻¹ raised to that. The spread is that of the methods with dispersion. It isn't the whole error, since tunnelling, other paths, anharmonic motion and the other atoms' entropy are left out. None is given where a barrier is too low for the theory, or from a molecule that the method binds by under 3kT. They haven't been checked against measurements, and aren't rates of growth or etching.", "tables": [{"of": "From the surface before the step over the saddle.", "rates": [{"celsius": 100, "log10_per_second": {"r²SCAN+rVV10": -9.8, "rev-vdW-DF2": -9.6, "RPBE": -10.4}, "spread_in_decades": 0.2}, {"celsius": 200, "log10_per_second": {"r²SCAN+rVV10": -4.9, "rev-vdW-DF2": -4.8, "RPBE": -5.4}, "spread_in_decades": 0.1}, {"celsius": 300, "log10_per_second": {"r²SCAN+rVV10": -1.7, "rev-vdW-DF2": -1.6, "RPBE": -2.1}, "spread_in_decades": 0.1}, {"celsius": 400, "log10_per_second": {"r²SCAN+rVV10": 0.5, "rev-vdW-DF2": 0.6, "RPBE": 0.2}, "spread_in_decades": 0.1}]}, {"of": "Backwards from the path's end over the saddle.", "rates": [{"celsius": 100, "log10_per_second": {"r²SCAN+rVV10": -7.8, "rev-vdW-DF2": -5.1, "RPBE": -5.3}, "spread_in_decades": 2.7}, {"celsius": 200, "log10_per_second": {"r²SCAN+rVV10": -3.4, "rev-vdW-DF2": -1.3, "RPBE": -1.5}, "spread_in_decades": 2.1}, {"celsius": 300, "log10_per_second": {"r²SCAN+rVV10": -0.6, "rev-vdW-DF2": 1.1, "RPBE": 1.0}, "spread_in_decades": 1.7}, {"celsius": 400, "log10_per_second": {"r²SCAN+rVV10": 1.3, "rev-vdW-DF2": 2.8, "RPBE": 2.7}, "spread_in_decades": 1.5}]}]}, "states": {"about": "All of these are r²SCAN+rVV10's, unless a key names another method. An atom's number is its place in the cell, and a bonded neighbour is any atom within about 1.3 times the sum of the covalent radii, which at a saddle can be a mere contact. Energies count from the surface before the step, with any arriving gas far away. An imaginary wavenumber is from DFT's curvature along a direction that the optimiser's model gave, so its size is a lower limit. A d band's centre is taken from 10 eV below the Fermi level to 5 eV above. The dipole is the whole cell's, and is positive where its positive end is on top.", "in_order": [{"state": "the surface before the step", "is": "a minimum", "energy_eV": 0.0, "lengths_Å": {"N66–C67": 1.47, "C67–Cu57": 2.85, "N66–Cu60": 2.01, "N66–Cu61": 2.0}, "bonded_neighbours_Å": {"Cu57": "9 Cu at 2.43 to 2.61", "Cu60": "N66 2.01, 9 Cu at 2.52 to 2.61", "Cu61": "N66 2.00, 9 Cu at 2.52 to 2.61", "N66": "C67 1.47, C65 1.47, Cu61 2.00, Cu60 2.01", "C67": "H73 1.10, H72 1.10, H71 1.10, N66 1.47"}, "bader_charges_e": {"Cu57": 0.03, "Cu60": 0.19, "Cu61": 0.19, "N66": -1.09, "C67": 0.36}, "work_function_eV": 4.25, "d_band_centres_from_the_fermi_level_eV": {"Cu57": -2.78, "Cu60": -2.76, "Cu61": -2.76}, "dipole_e_Å": 0.34}, {"state": "the path's start", "is": "a minimum", "energy_eV": 0.0, "lengths_Å": {"N66–C67": 1.47, "C67–Cu57": 2.86, "N66–Cu60": 2.01, "N66–Cu61": 2.01}}, {"state": "the saddle", "is": "a saddle", "energy_eV": 1.75, "lengths_Å": {"N66–C67": 2.08, "C67–Cu57": 2.12, "N66–Cu60": 1.96, "N66–Cu61": 1.96}, "imaginary_wavenumber_per_cm": 476, "bonded_neighbours_Å": {"Cu57": "N66 1.96, C67 2.12, 9 Cu at 2.53 to 2.71", "Cu60": "N66 1.96, 9 Cu at 2.47 to 2.65", "Cu61": "N66 1.96, 9 Cu at 2.47 to 2.65", "N66": "C65 1.46, Cu60 1.96, Cu61 1.96, Cu57 1.96", "C67": "H72 1.08, H73 1.08, H71 1.09, Cu57 2.12"}, "bader_charges_e": {"Cu57": 0.31, "Cu60": 0.19, "Cu61": 0.19, "N66": -1.01, "C67": -0.1}, "work_function_eV": 4.09, "dipole_e_Å": 0.42}, {"state": "the path's end", "is": "a minimum", "energy_eV": 0.28, "lengths_Å": {"N66–C67": 4.37, "C67–Cu57": 3.33, "N66–Cu60": 1.9, "N66–Cu61": 1.9}, "bonded_neighbours_Å": {"Cu57": "N66 1.89, 9 Cu at 2.48 to 2.61", "Cu60": "N66 1.90, 9 Cu at 2.45 to 2.64", "Cu61": "N66 1.90, 9 Cu at 2.45 to 2.64", "N66": "C65 1.45, Cu57 1.89, Cu61 1.90, Cu60 1.90", "C67": "H71 1.10, H72 1.10, H73 1.10, Cu58 2.20, Cu53 2.20, Cu54 2.22"}, "bader_charges_e": {"Cu57": 0.22, "Cu60": 0.22, "Cu61": 0.22, "N66": -1.13, "C67": -0.42}, "work_function_eV": 4.24, "dipole_e_Å": 0.34, "other_bonds_since_the_reactants": "Cu53–C67, Cu54–C67, Cu57–N66 and Cu58–C67 formed"}]}, "structures": {"about": "Positions in Å of the reacting groups and the atoms that hold them, with the vacuum along +z. The slab is periodic in its plane, so two bonded atoms may be printed a cell apart. The minima and saddles are r²SCAN+rVV10's.", "the path's start": "Cu53 2.50 5.82 12.12; Cu54 1.25 8.00 12.13; Cu57 4.96 5.85 12.07; Cu58 3.76 8.01 12.12; Cu60 6.29 3.63 12.29; Cu61 7.56 5.82 12.29; C65 7.93 4.14 14.73; N66 6.92 4.73 13.85; C67 5.90 5.31 14.73; H71 5.09 5.79 14.16; H72 6.34 6.09 15.37; H73 5.44 4.55 15.36", "the saddle": "Cu53 2.49 5.81 12.10; Cu54 1.25 8.00 12.13; Cu57 5.00 5.84 12.42; Cu58 3.76 8.02 12.10; Cu60 6.27 3.57 12.19; Cu61 7.59 5.87 12.19; C65 7.06 4.65 14.77; N66 6.41 5.02 13.51; C67 4.83 5.91 14.53; H71 3.92 6.45 14.24; H72 5.51 6.57 15.06; H73 4.59 4.99 15.04", "the path's end": "Cu53 2.49 5.83 12.19; Cu54 1.26 7.99 12.20; Cu57 5.00 5.83 12.16; Cu58 3.75 8.01 12.19; Cu60 6.29 3.57 12.23; Cu61 7.61 5.85 12.23; C65 6.23 5.12 14.81; N66 6.28 5.10 13.35; C67 2.52 7.26 13.87; H71 1.65 7.77 14.31; H72 3.41 7.77 14.29; H73 2.53 6.25 14.29"}, "run_times": ["search for the lowest product with the learned potential PET-MAD and D3(BJ), 2 runs (73 to 74 atoms): 188 to 299 s each on 16 vCPUs (AMD EPYC, Intel Xeon).", "first guesses at the step's saddles with the learned potential PET-MAD and D3(BJ), 2 runs (73 to 74 atoms): 239 to 288 s each on 16 vCPUs (AMD EPYC).", "relaxations with a learned potential, and not DFT, 2 runs (73 atoms): 22 to 29 s each on one shared H100.", "checks of the proposed structures with the learned potential PET-MAD and D3(BJ), 3 runs (73 to 74 atoms): 22 to 41 s each on 8 vCPUs (AMD EPYC, Intel Xeon).", "r²SCAN+rVV10 relaxation in our DFT code, with the learned potential PET-MAD choosing the steps, 8 runs (64 to 73 atoms): 60 to 200 s each on 16 vCPUs (AMD EPYC, Intel Xeon).", "r²SCAN+rVV10 single point in our DFT code, with a search for lower electronic states, 11 runs (64 to 73 atoms): 388 to 1,303 s each on 16 vCPUs (AMD EPYC, AMD EPYC 9755, Intel Xeon, Intel Xeon 6975P-C).", "r²SCAN+rVV10 relaxation of a molecule in our DFT code, with the learned potential PET-MAD choosing the steps (10 atoms): 24 s on 8 vCPUs (AMD EPYC).", "r²SCAN+rVV10 single point of a molecule in our DFT code, with a search for lower electronic states (10 atoms): 20 s on 8 vCPUs (AMD EPYC).", "search for the step's paths with the learned potential PET-MAD and D3(BJ) (73 atoms): 1,909 s on 16 vCPUs (Intel Xeon).", "searches for saddles and their ends with a learned potential, and not DFT, 3 runs (73 atoms): 20 to 133 s each on one shared H100.", "turning groups about their bonds, with no energies: 2 s on 4 vCPUs (AMD EPYC).", "r²SCAN+rVV10 search for saddles and their ends in our DFT code, with the learned potential PET-MAD choosing the steps (73 atoms): 2,587 s on 16 vCPUs (AMD EPYC).", "rev-vdW-DF2 single point in our DFT code, with a search for lower electronic states, 2 runs (73 atoms): 657 to 913 s each on 16 vCPUs (Intel Xeon).", "RPBE single point in our DFT code, with a search for lower electronic states, 2 runs (73 atoms): 495 to 720 s each on 16 vCPUs (AMD EPYC, Intel Xeon).", "rev-vdW-DF2 single points on 2 structures in our DFT code, with a search for lower electronic states (73 atoms): 704 s on 16 vCPUs (AMD EPYC).", "RPBE single points on 2 structures in our DFT code, with a search for lower electronic states (73 atoms): 1,949 s on 16 vCPUs (Intel Xeon).", "r²SCAN+rVV10 force constants by finite differences in our DFT code, 3 runs (73 atoms): 2,269 to 6,410 s each on 16 vCPUs (AMD EPYC, Intel Xeon)."]}